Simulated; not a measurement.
{"formula": "Zr4PdGa", "space_group": "I422", "property": "electric field gradients and quadrupole couplings", "method": {"name": "r²SCAN", "program": "our DFT code", "known_error": "In our tests on 74 crystals, 83 quadrupole couplings of various elements lay typically 10% from the measured ones, and within 25% four times in five, though small ones can be far off."}, "notes": ["The gradients are for atoms at rest. Vzz is the tensor's principal value of largest size. A coupling is the size of eQVzz/h, for the isotope's tabulated quadrupole moment Q (Stone, IAEA, INDC(NDS)-0833, 2021).", "The gradient at Pd is what is left of large parts that cancel. In our repeats of gradients over 0.3 × 10²¹ V/m² that passed our other checks, our DFT code's and VASP's sizes differed by over a quarter at 3 of 36 sites of Pd and 12 of 55 of Pt."], "caution": "Some of these results are doubtful; see the notes after them.", "structure": {"cell": {"a": 6.762, "c": 5.306}, "sites": [["Zr", "8j", 0.1556, 0.6556, 0.25], ["Pd", "2a", 0, 0, 0], ["Ga", "2b", 0, 0, 0.5]], "relaxed_in": "r²SCAN", "starting_structure": "a calculated one from the Alexandria database"}, "values": {"sites": {"Zr": {"Vzz_1e21_V_per_m2": -6.47, "asymmetry": 0.54, "isotope": "91Zr", "quadrupole_coupling_size_MHz": 27.5, "highest_NQR_line_MHz": 7.86}, "Pd": {"Vzz_1e21_V_per_m2": -2.67, "asymmetry": 0.0, "isotope": "105Pd", "quadrupole_coupling_size_MHz": 42.6, "highest_NQR_line_MHz": 12.8}, "Ga": {"Vzz_1e21_V_per_m2": 6.24, "asymmetry": 0.0, "Vzz_axis": "along c (towards a neighbouring Pd)", "isotope": "69Ga", "quadrupole_coupling_size_MHz": 25.8, "highest_NQR_line_MHz": 12.9}}}, "ground_state": {"method": "r²SCAN", "program": "our DFT code", "energy_above_hull_meV_per_atom": 23, "magnetic_order": "none"}, "notes_on_the_results": {"notes": ["By Löwdin's projections, Ga's p orbital along the axis of Vzz holds 0.86 electrons, and the two across it 0.97 each on average. These counts move charge from anions to cations, so they compare only between sites with like neighbours, and to about 0.03 electron. In our tests an imbalance of under 0.2 electron followed the gradient poorly.", "At Zr and Pd, a coarser mesh of k-points may change the gradient by up to a quarter, or by 0.04 × 10²¹ V/m² where it is small."]}, "run_times": {"this_property": ["Our DFT code, r²SCAN single point with electric field gradients (6 atoms, 16×16×16 k-mesh): 20 s on 16 vCPUs (AMD EPYC).", "Our DFT code, r²SCAN single point with electric field gradients (6 atoms, 1,536 k-points): 33 s on 4 vCPUs (AMD EPYC).", "Our DFT code, r²SCAN single point (6 atoms, 9×9×9 k-mesh): 23 s on 4 vCPUs (AMD EPYC).", "Together these used 9.1 vCPU-minutes."]}}